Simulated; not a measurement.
{"formula": "CaPd8", "space_group": "I4/mmm", "property": "relaxed structure and formation energy", "method": {"name": "r²SCAN", "program": "dft", "known_error": "On alloys and other crystals with few anions or none in our tests, it missed measured formation enthalpies by 0.05 eV per atom and volumes by 1.5% on average. Its competing phases and elements may have used any of our builds. Put on one zero, their energies agreed within 0.13 meV per atom in nine of ten, but about one magnetic run in fifty ended in another state."}, "notes": ["A learned potential took the relaxation's first steps, and DFT finished it. No distortion of lower symmetry was looked for, except any that an order of spins or orbitals brings, so the crystal may be unstable against one.", "The hull is built from a list of measured and predicted phases of these elements, in the same method. Most of those were relaxed by a learned potential and then loosely by DFT, which in a few left the potential's cell as it was.", "In our tests the cohesive energies of 22 transition metals missed by 0.4 eV per atom on average, and a compound carries its elements' errors in proportion.", "The states at the Fermi level are averaged over about 0.1 eV.", "A label such as Pd1 counts that element's sites, in the structure's order.", "The formation energy is relative to fcc Ca and fcc Pd (ferromagnetic in r²SCAN, unlike the real metal; the moments lower that metal by about 10 meV per Pd atom).", "Our list of phases has no other structure of this formula, so none was compared."], "structure": {"cell": {"a": 8.467, "c": 3.969}, "sites": [["Ca", "2a", 0, 0, 0], ["Pd", "8h", 0.3286, 0.3286, 0], ["Pd", "8i", 0.3368, 0, 0]], "relaxed_in": "r²SCAN", "before_relaxation": {"source": "a calculated one from the Alexandria database", "space_group": "I4/mmm", "cell": {"a": 8.537, "c": 4.019}, "sites": [["Ca", "2a", 0, 0, 0], ["Pd", "8h", 0.3287, 0.3287, 0], ["Pd", "8i", 0.3368, 0, 0]]}}, "values": {"formation_energy_eV_per_atom": -0.218, "energy_above_hull_meV_per_atom": 36, "cohesive_energy_eV_per_atom": 4.09, "band_gap_eV": 0.0, "states_at_fermi_level_per_eV_per_atom": 1.25, "unenhanced_sommerfeld_coefficient_mJ_per_K2_per_mol_of_atoms": 2.96, "density_g_per_cm3": 10.4, "volume_Å3_per_atom": 15.81, "magnetic_order": "none", "dimensions_of_bonding": 3, "is_polar": false, "nearest_neighbours_Å": {"Pd–Pd": 2.74, "Ca–Pd": 2.85}, "neighbours": {"Ca": "12 Pd at 2.85 Å [cuboctahedron]", "Pd1": "10 Pd at 2.74 to 2.90 Å and 2 Ca at 2.85 Å [cuboctahedron]", "Pd2": "11 Pd at 2.76 to 2.83 Å and 1 Ca at 2.85 Å [cuboctahedron]"}, "shortest_distances_of_other_pairs_Å": {"Ca–Ca": 3.97}, "lowest_mixture_of_other_formulas": [{"formula": "Pd", "share_of_atoms": 0.556}, {"formula": "CaPd3", "space_group": "R-3m", "share_of_atoms": 0.444, "formation_energy_eV_per_atom": -0.571, "structure_is_by_analogy": true}], "energy_above_that_mixture_meV_per_atom": 36}, "notes_on_the_results": {"notes": ["The relaxed crystal is itself among the listed phases, one from Alexandria.", "Weak moments appear on a coarse mesh of k-points, but not on the finest."]}, "run_times": {"relaxation_and_ground_state": ["The learned potential PET-MAD, first guess at the structure, which DFT may not use (9 atoms): 14 s on 4 vCPUs (AMD EPYC).", "r²SCAN single point, 7 runs (9 atoms): from 9 s (320 k-points, light settings) to 39 s (648 k-points, spin-polarised) on 4 vCPUs (AMD EPYC), summing to 2.6 min.", "r²SCAN single point, 5 runs (spin-polarised, light settings): from 7 s to 14 s (both of those: 9 atoms, 320 k-points) on 16 vCPUs (AMD EPYC), summing to 51 s.", "r²SCAN relaxation, 2 runs (9 atoms, 320 k-points, spin-polarised, 5 steps): 14 to 16 s each on 16 vCPUs (AMD EPYC).", "r²SCAN single point with band energies (9 atoms, 320 k-points, bands at 150 k-points): 10 s on 16 vCPUs (AMD EPYC).", "Together these used 35 vCPU-minutes."]}}